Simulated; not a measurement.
{"formula": "Ti7VN8", "space_group": "Fm-3m", "property": "orbital make-up of the electronic states", "method": {"name": "r²SCAN, with Löwdin's projections of the states", "program": "our DFT code", "known_error": "In our tests on 61 crystals, our DFT code and VASP agreed within 0.05 eV on a centre and 1 point on a share nine times in ten, but another choice of orbitals often changes a share by 10 to 60% of itself, and typically moves a centre by 0.1 eV, or by 0.3 for an early metal's d and 0.7 for a metal's p."}, "notes": ["Our DFT code projects the states on free atoms' orbitals, made orthogonal by Löwdin's method, and our own script averages over energy, so counts and shares are approximate.", "A shell's centre is the mean energy of the middle 80% of its filled states, over all its element's atoms, and its marks are the means around their 10% and 90% points. Its count includes its share of the bonds, so a formally empty shell has one too.", "What a shell has below the lowest energy that is counted, as in the 2s bands of N, O and F, is left out, so its count can be short.", "Energies are from the Fermi level, and states are counted down to −12 eV. A shell may have gaps between its marks, so its centre is a mean and needn't be a level. Weight in a distant band can pull a mark far out, and the centre too.", "Densities of states are of both spins, and are converged to about 5%, except beside narrow peaks and in dips. Those at the Fermi level are averaged over about 0.1 eV, so beside a steep edge they take in its tail.", "The rest of the states lies in shells that aren't named, such as most elements' outer s, or in no orbital, as between the atoms. Most metals' empty p shells aren't projected on, so their neighbours' counts and shares take in part of that weight.", "The remaining notes are on the crystal's structure and ground state.", "r²SCAN can give a metal moments that are too large, or that the real one lacks, and can choose the wrong order."], "structure": {"cell": {"a": 8.452}, "sites": [["Ti", "4a", 0, 0, 0], ["Ti", "24d", 0, 0.25, 0.25], ["V", "4b", 0.5, 0.5, 0.5], ["N", "8c", 0.25, 0.25, 0.25], ["N", "24e", 0.249, 0, 0]], "relaxed_in": "r²SCAN", "starting_structure": "an ordered model of a disordered alloy, made by putting other elements into a structure from the Materials Project or the Crystallography Open Database and relaxing it with the learned potential PET-OMat"}, "values": {"filled_shells": {"Ti 3d": {"electrons_per_atom": 2.4, "centre_eV": -4.18, "lower_mark_eV": -6.9, "upper_mark_eV": -0.4}, "V 3d": {"electrons_per_atom": 3.5, "centre_eV": -2.88, "lower_mark_eV": -6.3, "upper_mark_eV": -0.4}, "N 2p": {"electrons_per_atom": 4.2, "centre_eV": -5.54, "lower_mark_eV": -7.2, "upper_mark_eV": -3.6}}, "states_at_the_fermi_level_per_eV_per_atom": 0.36, "mean_states_per_eV_per_atom_in_ranges_from_the_fermi_level": {"−1.5 to 0 eV": 0.3, "−0.3 to 0 eV": 0.37, "0 to 0.3 eV": 0.38, "0 to 1.5 eV": 0.66}, "shares_at_the_fermi_level_percent": {"Ti 3d": 75, "N 2p": 14, "V 3d": 9, "the rest": 2}, "states_at_the_fermi_level_per_eV_per_atom_of_its_element": {"Ti 3d": 0.62, "V 3d": 0.54, "N 2p": 0.099}}, "ground_state": {"method": "r²SCAN", "program": "our DFT code", "energy_above_hull_meV_per_atom": 5, "magnetic_order": "ferrimagnetic"}, "notes_on_the_results": {"notes": ["Within 1.5 eV of the Fermi level the density of states, per eV and atom and averaged over about 0.1 eV, is highest (1.17) at the upper end of that range. Within 1.5 eV of the Fermi level it is lowest (0.16) at the lower end of that range."]}, "run_times": {"this_property": ["Our DFT code, r²SCAN single point with density of states, 2 runs (16 atoms, 14×14×14 k-mesh for the density of states, spin-polarised): 12 s (7×7×7 k-mesh) and 37 s (11×11×11 k-mesh) on 16 vCPUs (AMD EPYC)."]}}